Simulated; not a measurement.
{"formula": "SrMg2InGa", "space_group": "I4mm", "property": "Bader charges", "method": {"name": "r²SCAN, with Bader's analysis of the density", "program": "our DFT code", "known_error": "In our tests on over 100 crystals, our DFT code's and VASP's mean charges of an element differed by 0.01 e in the median, and by about 0.3 e at most, in perchlorates, where our DFT code's match a calculation with all the electrons."}, "notes": ["A Bader charge is not an oxidation state: in a salt it's usually smaller, and in an alloy it also counts how the atoms share the space.", "Our own script averages the atoms' charges, and gives any maximum of the density on a bond between two like atoms of a non-metal or metalloid to those atoms.", "Electrons between the atoms, as in an electride, count as an atom's unless the density has a maximum there."], "values": {"mean_charges_e": {"Sr": 1.36, "Mg": 1.34, "In": -1.89, "Ga": -2.15}, "mean_basin_volumes_Å3": {"Sr": 21.7, "Mg": 9.4, "In": 46.9, "Ga": 42.7}}, "structure": {"cell": {"a": 4.629, "c": 12.149}, "sites": [["Sr", "2a", 0, 0, 0], ["Mg", "4b", 0, 0.5, 0.2373], ["In", "2a", 0, 0, 0.389], ["Ga", "2a", 0, 0, 0.6086]], "relaxed_in": "r²SCAN", "starting_structure": "a calculated one from the Open Quantum Materials Database"}, "ground_state": {"method": "r²SCAN", "program": "our DFT code", "energy_above_hull_meV_per_atom": 4, "magnetic_order": "none"}, "run_times": {"this_property": ["Our DFT code, r²SCAN single point with Bader charges (5 atoms, 800 k-points): 15 s on 4 vCPUs (AMD EPYC)."]}}